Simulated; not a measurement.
{"formula": "Ba3RuO6", "space_group": "P2_1/c", "property": "infrared spectrum", "method": {"name": "PBEsol+U (U = 3.5 eV on Ru), from the harmonic vibrations at Γ and the Born charges", "program": "dft", "known_error": "In our tests of r²SCAN on 200 measured infrared and Raman lines of 41 crystals, half of the frequencies were within 1.6% and nine in ten within 7%, soft ones worst, but no intensity was compared with a measurement; none of those tests was on a magnet or was in PBEsol+U."}, "notes": ["By symmetry, the optical modes are 12Ag + 12Bg, seen in Raman spectra alone; and 17Au + 16Bu, seen in infrared spectra alone.", "Only a few kinds of bond are examined in naming a mode's motion, so it may also stretch others.", "The lines are at their harmonic, transverse frequencies. Stability away from Γ wasn't calculated. Intensities are areas, averaged over directions and for a mole of the formula as it's written. A relative one has the largest as 100, and is null where symmetry forbids the line. Brackets give the direction of the field that is absorbed. Only the main shares of the kinetic energy are given.", "The remaining notes are on the crystal's structure and ground state.", "r²SCAN can choose the wrong magnetic order, or give one to a crystal that really has none."], "caution": "The crystal's structure or ground state is in some doubt; see the notes after the results.", "values": {"infrared_active_lines": 33, "strongest_line_cm-1": null}, "structure": {"cell": {"a": 6.272, "b": 6.115, "c": 10.46, "beta": 123.67}, "sites": [["Ba", "2a", 0, 0, 0], ["Ba", "4e", 0.2732, 0.0251, 0.7568], ["Ru", "2d", 0.5, 0, 0.5], ["O", "4e", 0.2069, 0.0136, 0.294], ["O", "4e", 0.324, 0.7034, 0.0553], ["O", "4e", 0.3666, 0.2403, 0.553]], "relaxed_in": "r²SCAN", "starting_structure": "a calculated one from the Alexandria database"}, "ground_state": {"method": "r²SCAN", "program": "dft", "energy_above_hull_meV_per_atom": 57, "magnetic_order": "antiferromagnetic"}, "notes_on_the_results": {"notes": ["In r²SCAN the gap is under 0.3 eV, so the crystal was relaxed again in PBEsol+U, with a U of 3.5 eV on Ru. These results are for that crystal, and the structure that is given is the one from which it began. The new cell is 2.4% smaller, and its gap on the k-mesh is 0.26 eV. In PBEsol+U the least direct gap is only 0.29 eV, under our limit of 0.3 eV, below which the response to a field may not be converged. So the spectrum's numbers are only as calculated, and none but the number of lines counts as a value.", "The Born charges, as means over directions and each element's atoms, are 3.02 for Ba, 6.87 for Ru and −2.65 for O. A line's dipole needn't follow from the mean Born charges, since their principal values run from 2.53 to 3.95 for Ba and from −4.60 to −1.45 for O.", "The remaining notes are on the crystal's structure and ground state.", "Without a U, the gap in r²SCAN of a compound with moments on an open d shell can be several times too narrow.", "The ground state leaves out spin–orbit coupling, which is strong on Ru, and can change or remove the moments, and with them the order and any gap."]}, "run_times": {"this_property": ["PBEsol+U single point, 8 runs (40 atoms, spin-polarised): from 13 s (18 k-points) to 54 s (96 k-points) on 16 vCPUs (AMD EPYC), summing to 3.1 min.", "PBEsol+U search for the lowest filling of the orbitals (40 atoms, 9 k-points, spin-polarised, light settings): 9.0 min on 4 vCPUs (AMD EPYC).", "PBEsol+U relaxation (40 atoms, 32 k-points, spin-polarised, 7 steps): 56 s on 16 vCPUs (AMD EPYC).", "PBEsol+U single point with band energies, 2 runs (40 atoms, 54 k-points, spin-polarised): 67 s (bands at 60 k-points) and 80 s (bands at 94 k-points) on 16 vCPUs (AMD EPYC).", "PBEsol+U DFPT Γ-point phonons, permittivity and Born charges with their ground state (40 atoms, 54 k-points, spin-polarised): 3.3 h on 32 vCPUs (AMD EPYC).", "Together these used 109 vCPU-hours."]}}